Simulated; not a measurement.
{"formula": "CaAu6In", "space_group": "Amm2", "property": "Bader charges", "method": {"name": "r²SCAN, with Bader's analysis of the density", "program": "our DFT code", "known_error": "In our tests on over 100 crystals, our DFT code's and VASP's mean charges of an element differed by 0.01 e in the median, and by about 0.3 e at most, in perchlorates, where our DFT code's match a calculation with all the electrons."}, "notes": ["Sites are numbered by element in the order of the structure's list, and are given only where an element's atoms differ by 0.05 e or more.", "A Bader charge is not an oxidation state: in a salt it's usually smaller, and in an alloy it also counts how the atoms share the space.", "Our own script averages the atoms' charges, and gives any maximum of the density on a bond between two like atoms of a non-metal or metalloid to those atoms.", "Electrons between the atoms, as in an electride, count as an atom's unless the density has a maximum there.", "The values leave out spin–orbit coupling."], "values": {"mean_charges_e": {"Ca": 1.43, "Au": -0.38, "In": 0.85}, "charges_of_unlike_sites_e": {"Au1": -0.32, "Au2": -0.34, "Au3": -0.39, "Au4": -0.42}, "mean_basin_volumes_Å3": {"Ca": 12.0, "Au": 20.9, "In": 17.0}}, "structure": {"cell": {"a": 4.729, "b": 6.715, "c": 9.722}, "sites": [["Ca", "2a", 0, 0, 0], ["Au", "2a", 0, 0, 0.4476], ["Au", "2b", 0.5, 0, 0.8126], ["Au", "4d", 0, 0.2136, 0.7257], ["Au", "4e", 0.5, 0.2169, 0.5478], ["In", "2b", 0.5, 0, 0.2735]], "relaxed_in": "r²SCAN", "starting_structure": "a calculated one from the Alexandria database"}, "ground_state": {"method": "r²SCAN", "program": "our DFT code", "energy_above_hull_meV_per_atom": 70, "magnetic_order": "none"}, "run_times": {"this_property": ["Our DFT code, r²SCAN single point with Bader charges (8 atoms, 648 k-points): 48 s on 4 vCPUs (Intel Xeon)."]}}